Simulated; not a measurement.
{"formula": "AlTiV2O6", "space_group": "R3", "property": "orbital make-up of the electronic states", "method": {"name": "r²SCAN+U (U = 1.4 eV on Ti and 1 eV on V), with Löwdin's projections of the states", "program": "our DFT code", "known_error": "In our tests on eleven compounds of Cr to Ni, VASP's U, which acts on other orbitals than our DFT code's, gave the d states 1 to 9 points more of the valence edge, in one made the lowest empty state another band's, and moved the d states' centre up by up to 0.4 eV and the anion's p down by up to 0.6 in the five where those were compared, while another choice of orbitals often changes a share by 10 to 60% of itself."}, "notes": ["Our DFT code projects the states on free atoms' orbitals, made orthogonal by Löwdin's method, and our own script averages over energy, so counts and shares are approximate.", "A shell's centre is the mean energy of the middle 80% of its filled states, over all its element's atoms, and its marks are the means around their 10% and 90% points. Its count includes its share of the bonds, so a formally empty shell has one too.", "What a shell has below the lowest energy that is counted, as in the 2s bands of N, O and F, is left out, so its count can be short.", "Energies are from the valence-band top, and states are counted down to −12 eV. A shell may have gaps between its marks, so its centre is a mean and needn't be a level. Weight in a distant band can pull a mark far out, and the centre too.", "The U lowers the filled states of the shell that it acts on and raises the empty ones, so these figures depend on its size.", "The shares of the highest filled and the lowest empty state are means over any states that are degenerate with them. Those within 0.3 eV can differ, since a flatter band nearby can outweigh that state.", "The rest of the states lies in shells that aren't named, such as most elements' outer s, or in no orbital, as between the atoms. Most metals' empty p shells aren't projected on, so their neighbours' counts and shares take in part of that weight.", "The remaining notes are on the crystal's structure and ground state.", "In our tests on oxides, the gap in r²SCAN with a U missed measured ones by 0.5 eV on average, and was about as often too wide as too narrow.", "r²SCAN+U can choose the wrong magnetic order, or give one to a crystal that really has none."], "caution": "The crystal's structure or ground state is in some doubt; see the notes after the results.", "structure": {"cell": {"a": 4.993, "c": 13.724}, "sites": [["Al", "3a", 0, 0, 0], ["Ti", "3a", 0, 0, 0.4981], ["V", "3a", 0, 0, 0.2028], ["V", "3a", 0, 0, 0.7001], ["O", "9b", 0.0129, 0.3776, 0.2695], ["O", "9b", 0.0207, 0.6492, 0.7636]], "relaxed_in": "r²SCAN+U (U = 1.4 eV on Ti and 1 eV on V)", "starting_structure": "a calculated one from the Alexandria database"}, "values": {"filled_shells": {"Al 3p": {"electrons_per_atom": 0.6, "centre_eV": -6.64, "lower_mark_eV": -7.5, "upper_mark_eV": -4.5}, "Ti 3d": {"electrons_per_atom": 2.0, "centre_eV": -5.32, "lower_mark_eV": -7.4, "upper_mark_eV": -0.8}, "V 3d": {"electrons_per_atom": 3.2, "centre_eV": -2.18, "lower_mark_eV": -6.6, "upper_mark_eV": -0.2}, "O 2p": {"electrons_per_atom": 5.0, "centre_eV": -5.21, "lower_mark_eV": -7.3, "upper_mark_eV": -3.5}}, "shares_within_0.3_eV_of_the_valence_band_top_percent": {"V 3d": 79, "O 2p": 11, "Ti 3d": 7, "the rest": 2}, "shares_within_0.3_eV_of_the_conduction_band_bottom_percent": {"V 3d": 71, "Ti 3d": 15, "O 2p": 11, "the rest": 2}, "shares_of_the_highest_filled_state_percent": {"V 3d": 80, "O 2p": 11, "Ti 3d": 6, "the rest": 2}, "shares_of_the_lowest_empty_state_percent": {"V 3d": 72, "Ti 3d": 15, "O 2p": 9, "the rest": 4}}, "ground_state": {"method": "r²SCAN+U", "program": "our DFT code", "energy_above_hull_meV_per_atom": 46, "magnetic_order": "antiferromagnetic"}, "notes_on_the_results": {"notes": ["The remaining notes are on the crystal's structure and ground state.", "The electrons with a U may settle in several states, and this is the lowest that a search found in this cell."]}, "run_times": {"this_property": ["Our DFT code, r²SCAN+U single point with density of states (20 atoms, 7×7×7 k-mesh, 13×13×13 k-mesh for the density of states, spin-polarised): 1.7 min on 16 vCPUs (AMD EPYC)."]}}